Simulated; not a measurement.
{"formula": "Sr2LaPaBi4", "space_group": "P2/m", "property": "electric field gradients and quadrupole couplings", "method": {"name": "r²SCAN+rVV10", "program": "dft", "known_error": "In our tests on 74 crystals, 83 quadrupole couplings of various elements lay typically 10% from the measured ones, and within 25% four times in five, though small ones can be far off."}, "notes": ["The gradients are for atoms at rest. Vzz is the tensor's principal value of largest size. A coupling is the size of eQVzz/h, for the isotope's tabulated quadrupole moment Q (Stone, IAEA, INDC(NDS)-0833, 2021, and for Bi arXiv:2503.19488). A site's number counts its element's sites in the structure's order. The gradients are calculated with harder PAW data than usual, which can change the gradients at elements other than Bi by about a tenth.", "Spin–orbit coupling is left out, which can move the gradients at and beside Pa and Bi. In our tests it moved some heavy elements' by next to nothing, and Bi's in Bi₂Se₃ by over half.", "The remaining notes are on the crystal's structure and ground state.", "Few compounds of Pa have been made, so a missing competing phase is likelier than usual.", "The ground state's two gaps alone don't show whether spin–orbit coupling has inverted the bands.", "Without spin–orbit coupling, the gap in r²SCAN+rVV10 of a compound of Pb, Bi or Po can be far wider than the real one, as it is in PbTe and Bi₂Te₃.", "With spin–orbit coupling a gap in r²SCAN+rVV10 is usually too narrow, unless the bands are inverted, so it needn't be nearer the real one than the gap without."], "caution": "Some of these results are doubtful; see the notes after them.", "structure": {"cell": {"a": 8.076, "b": 4.673, "c": 8.121, "beta": 109.23}, "sites": [["Sr", "1a", 0, 0, 0], ["Sr", "1e", 0.5, 0.5, 0], ["La", "1f", 0, 0.5, 0.5], ["Pa", "1g", 0.5, 0, 0.5], ["Bi", "2m", 0.2588, 0, 0.7305], ["Bi", "2n", 0.271, 0.5, 0.2752]], "relaxed_in": "r²SCAN+rVV10", "starting_structure": "a calculated one from the Alexandria database"}, "values": {"sites": {"Sr1": {"Vzz_1e21_V_per_m2": 0.82, "asymmetry": 0.78, "isotope": "87Sr", "quadrupole_coupling_size_MHz": 6.05, "highest_NQR_line_MHz": 0.956}, "Sr2": {"Vzz_1e21_V_per_m2": 0.79, "asymmetry": 1.0, "isotope": "87Sr", "quadrupole_coupling_size_MHz": 5.8, "highest_NQR_line_MHz": 0.883}, "La": {"Vzz_1e21_V_per_m2": 1.95, "asymmetry": 0.34, "isotope": "139La", "quadrupole_coupling_size_MHz": 9.69, "highest_NQR_line_MHz": 2.05}, "Pa": {"Vzz_1e21_V_per_m2": null}, "Bi1": {"Vzz_1e21_V_per_m2": 2.92, "asymmetry": 0.29, "Vzz_axis": "at 61° to its shortest bond (to Pa)", "isotope": "209Bi", "quadrupole_coupling_size_MHz": 29.8, "highest_NQR_line_MHz": 4.93}, "Bi2": {"Vzz_1e21_V_per_m2": 4.42, "asymmetry": 0.74, "Vzz_axis": "at 48° to its shortest bond (to Pa)", "isotope": "209Bi", "quadrupole_coupling_size_MHz": 45.1, "highest_NQR_line_MHz": 7.17}}}, "ground_state": {"method": "r²SCAN+rVV10", "program": "dft", "energy_above_hull_meV_per_atom": 14, "magnetic_order": "none"}, "notes_on_the_results": {"notes": ["In 10²¹ V/m², Vzz comes out as −8.76 (asymmetry 0.82) at Pa. That isn't given as a value, since the f shell may be partly filled, and this calculation can't be relied on for which of its orbitals are filled.", "By Löwdin's projections, Bi1's p orbital along the axis of Vzz holds 1.26 electrons, and the two across it 1.26 each on average; Bi2's p orbital along the axis of Vzz holds 1.24 electrons, and the two across it 1.25 each on average. These counts move charge from anions to cations, so they compare only between sites with like neighbours, and to about 0.03 electron. In our tests an imbalance of under 0.2 electron followed the gradient poorly.", "Where the asymmetry is near 1, Vzz's sign and axis say little."]}, "run_times": {"this_property": ["r²SCAN+rVV10 single point with electric field gradients (8 atoms, 128 k-points, 800 eV cutoff): 5.8 min on 4 vCPUs (Intel Xeon).", "r²SCAN+rVV10 single point (8 atoms, 128 k-points): 68 s on 4 vCPUs (Intel Xeon).", "Together these used 28 vCPU-minutes."]}}